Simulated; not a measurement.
{"formula": "PuMn2Si2", "space_group": "I4/mmm", "property": "relaxed structure and formation energy", "method": {"name": "r²SCAN", "program": "dft", "known_error": "On compounds of Pa to Cm in our tests, with or without rVV10, it missed over 50 measured formation enthalpies by 0.07 to 0.08 eV per atom and 147 volumes by 2.2% on average."}, "notes": ["A learned potential took the relaxation's first steps, and DFT finished it. No distortion of lower symmetry was looked for, except any that an order of spins or orbitals brings, so the crystal may be unstable against one.", "The values with spin–orbit coupling rest on a further run, with no atom moved and the spins started along c. All the others leave it out. With Pa to Cm we haven't tested the coupling's effect on the formation energy against measurement, and it can differ much between functionals and between programs.", "The hull is built from a list of measured and predicted phases of these elements, in the same method. Most of those were relaxed by a learned potential and then loosely by DFT, which in a few left the potential's cell as it was.", "In our tests the cohesive energies of 22 transition metals missed by 0.4 eV per atom on average, and a compound carries its elements' errors in proportion.", "In our tests the cohesive energies of Th to Cm missed by up to 1 eV per atom.", "The density takes Pu's mass number as 244.", "The states at the Fermi level are averaged over about 0.1 eV.", "Our list of phases has no other structure of this formula, so none was compared.", "A partly filled 5f shell has several states in r²SCAN, and a calculation can end in one that is up to 0.1 eV per atom above the lowest, with another gap and another ranking of the magnetic orders. In our tests, r²SCAN's volumes for metals with moments on plutonium ran from 6% too small to 10% too large.", "The moments on plutonium are the spins alone, without the orbital moment, which opposes the spin and is usually as large or larger. The real moments on plutonium, and their order, may be quite different, and in many such metals they vanish. With five 5f electrons plutonium's real moment is about 1 μB at most, and with six it is zero, so a larger spin here doesn't mean a larger real moment.", "Plutonium has no stable isotope, so this crystal is radioactive.", "DFT can miss strong correlation in the 5f bands of plutonium, so the real states at the Fermi level may be quite different.", "r²SCAN can give a metal moments that are too large, or that the real one lacks, and can choose the wrong order.", "r²SCAN's large moments on Mn made several metals' volumes over 5% too large in our tests."], "caution": "Some of these results are doubtful; see the notes after them.", "values": {"formation_energy_eV_per_atom": -0.558, "energy_above_hull_meV_per_atom": 0, "cohesive_energy_eV_per_atom": 4.36, "band_gap_eV": 0.0, "states_at_fermi_level_per_eV_per_atom": 0.39, "unenhanced_sommerfeld_coefficient_mJ_per_K2_per_mol_of_atoms": 0.92, "density_g_per_cm3": 8.05, "volume_Å3_per_atom": 16.93, "magnetic_order": "antiferromagnetic", "kind_of_order_is_decided_in_this_method": true, "net_moment_μB_per_formula_unit": 0.0, "formation_energy_with_spin_orbit_eV_per_atom": -0.563, "band_gap_with_spin_orbit_eV": 0.0, "states_at_fermi_level_with_spin_orbit_per_eV_per_atom": 0.25, "dimensions_of_bonding": 3, "is_polar": false, "nearest_neighbours_Å": {"Si–Si": 2.37, "Mn–Si": 2.47, "Pu–Si": 3.08}, "neighbours": {"Pu": "8 Si at 3.08 Å and 8 Mn at 3.31 Å", "Mn": "4 Si at 2.47 Å, 4 Mn at 2.84 Å and 4 Pu at 3.31 Å", "Si": "1 Si at 2.37 Å, 4 Mn at 2.47 Å and 4 Pu at 3.08 Å"}, "lowest_mixture_of_other_formulas": [{"formula": "Pu2Mn2Si3", "space_group": "Cmcm", "share_of_atoms": 0.7, "formation_energy_eV_per_atom": -0.572, "structure_is_from": "Alexandria"}, {"formula": "Mn5Si3", "space_group": "P6_3/mcm", "share_of_atoms": 0.2, "formation_energy_eV_per_atom": -0.378, "structure_is_from": "the Materials Project"}, {"formula": "Mn3Si", "space_group": "I4/mmm", "share_of_atoms": 0.1, "formation_energy_eV_per_atom": -0.283, "structure_is_from": "our own calculations"}], "energy_above_that_mixture_meV_per_atom": -54}, "structure": {"cell": {"a": 4.015, "c": 10.503}, "sites": [["Pu", "2a", 0, 0, 0], ["Mn", "4d", 0, 0.5, 0.25], ["Si", "4e", 0, 0, 0.3873]], "relaxed_in": "r²SCAN", "before_relaxation": {"source": "a calculated one from the Materials Project", "left_out_as_compressed": true, "compared_with": "the relaxed cell, which is over 3% larger"}}, "notes_on_the_results": {"notes": ["The formation energy is relative to distorted δ-Pu (not its usual form, antiferromagnetic in r²SCAN, unlike the real metal), antiferromagnetic δ-Mn (lower in r²SCAN than its usual form) and diamond Si.", "The relaxed crystal is itself among the listed phases, one from the Materials Project, and the Materials Project or the COD lists a sample in its space group.", "In its magnetic order, a distortion strains the crystal by up to 2.2% and shifts atoms by up to 0.04 Å, which is averaged out in the structure that is given."]}, "run_times": {"relaxation_and_ground_state": ["r²SCAN single point, 24 runs (spin-polarised): from 11 s (5 atoms, 147 k-points) to 88 s (10 atoms, 196 k-points, light settings) on 4 vCPUs (AMD EPYC), summing to 14 min.", "r²SCAN single point, 8 runs (10 atoms, spin-polarised): from 11 s (200 k-points, light settings) to 49 s (648 k-points) on 16 vCPUs (AMD EPYC), summing to 3.6 min.", "r²SCAN relaxation, 6 runs (5 atoms, spin-polarised): from 41 s (512 k-points, 2 steps) to 2.8 min (512 k-points, 6 steps) on 4 vCPUs (AMD EPYC), summing to 11 min.", "r²SCAN relaxation, 2 runs (10 atoms, spin-polarised): 88 s (240 k-points, 7 steps) and 2.2 min (256 k-points, 9 steps) on 16 vCPUs (AMD EPYC).", "r²SCAN single point with band energies (10 atoms, 648 k-points, bands at 432 k-points, spin-polarised): 62 s on 16 vCPUs (AMD EPYC).", "r²SCAN single point with density of states (10 atoms, 144 k-points, 1,152-point k-mesh for the density of states, spin-polarised): 27 s on 16 vCPUs (AMD EPYC).", "r²SCAN+SOC single point with density of states (10 atoms, 144 k-points, 1,152-point k-mesh for the density of states): 4.8 min on 16 vCPUs (AMD EPYC).", "Together these used 5.2 vCPU-hours."]}}